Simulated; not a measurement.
{"formula": "KLiB2Br8", "space_group": "R-3", "property": "spin–orbit splittings at the band edges", "method": {"name": "r²SCAN with spin–orbit coupling", "program": "dft", "known_error": "In our tests on 11 semiconductors with no atom heavier than tellurium, r²SCAN's split-off energies were typically 5% under the measured ones (in Carrier and Wei, arXiv:cond-mat/0403409), while its gaps are usually too narrow, and its spin splittings have had only one test against measurement (Sakano et al., arXiv:1205.3005)."}, "notes": ["The bands, and so the gap, were made self-consistent with spin–orbit coupling, with no atom moved.", "The crystal has an inversion, which with time reversal keeps every level twofold, so no band's spins are split.", "Coordinates of k are in the reciprocal axes of the conventional cell.", "The remaining notes are on the crystal's structure and ground state.", "The gap of a halide in r²SCAN+rVV10 is typically 25 to 35% too narrow, by our tests."], "structure": {"cell": {"a": 6.285, "c": 27.306}, "sites": [["K", "3a", 0, 0, 0], ["Li", "3b", 0, 0, 0.5], ["B", "6c", 0, 0, 0.2509], ["Br", "6c", 0, 0, 0.3246], ["Br", "18f", 0.0089, 0.3107, 0.7727]], "relaxed_in": "r²SCAN+rVV10", "starting_structure": "a calculated one from the Alexandria database"}, "values": {"r²SCAN_gap_without_the_coupling_eV": 5.14, "r²SCAN_gap_with_the_coupling_eV": 5.03, "valence_top_at": "Γ", "conduction_bottom_at": "near k = (0.63, −0.31, 1.25)", "valence_spin_splitting_meV": 0, "valence_spin_splitting_coefficient_α_eV_Å": 0, "conduction_spin_splitting_meV": 0, "conduction_spin_splitting_coefficient_α_eV_Å": 0}, "ground_state": {"method": "r²SCAN+rVV10", "program": "dft", "energy_above_hull_meV_per_atom": 17, "magnetic_order": "none"}, "notes_on_the_results": {"notes": ["Without the coupling, neither edge is a threefold level that lies clear of the other bands, so no split-off energy is given."]}, "run_times": {"this_property": ["r²SCAN single point, 2 runs (12 atoms): 10 s (32 k-points) and 20 s (196 k-points) on 4 vCPUs (Intel Xeon).", "r²SCAN single point with band energies, 3 runs (12 atoms, 32 k-points): from 11 s (bands at 39 k-points) to 18 s (bands at 52 k-points) on 4 vCPUs (Intel Xeon), summing to 41 s.", "r²SCAN+SOC single point with band energies (12 atoms, 32 k-points, with a search for the band edges over many further k-points): 12 s on 16 vCPUs (Intel Xeon).", "Together these used 7.9 vCPU-minutes."]}}